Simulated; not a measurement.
{"formula": "Ca3WO6", "space_group": "P2_1/c", "property": "relaxed structure and ground state", "method": {"name": "rev-vdW-DF2", "program": "VASP 6.6.1", "in_general": "The crystal is relaxed with density functional theory in VASP, a plane-wave PAW code, using rev-vdW-DF2, a nonlocal van der Waals functional, with spin. DFT starts from a learned potential's guess (PET-MAD or PET-OMat) where that lies near the starting structure, and from the starting structure too where the guess goes far. A few collinear magnetic orders are tried wherever a moment survives, and the relaxation keeps the starting symmetry unless such an order lowers it. All this is at 0 K, for perfectly ordered crystals, without zero-point energy, spin–orbit coupling or a Hubbard U. VASP gives the energies, forces and stresses, and our own optimiser moves the atoms and the cell, with the stress corrected for the finite cutoff."}, "structure": {"cell": {"a": 5.526, "b": 5.82, "c": 9.694, "beta": 124.44}, "sites": [["Ca", "2a", 0, 0, 0], ["Ca", "4e", 0.2262, 0.0592, 0.743], ["W", "2d", 0.5, 0, 0.5], ["O", "4e", 0.1634, 0.1756, 0.4489], ["O", "4e", 0.26, 0.7237, 0.427], ["O", "4e", 0.392, 0.0554, 0.2745]], "relaxed_in": "rev-vdW-DF2", "starting_structure": "a measured one from the Crystallography Open Database", "before_relaxation": {"space_group": "P2_1/c", "cell": {"a": 5.552, "b": 5.81, "c": 9.728, "beta": 124.61}, "sites": [["Ca", "2a", 0, 0, 0], ["Ca", "4e", 0.2294, 0.0569, 0.7442], ["W", "2d", 0.5, 0, 0.5], ["O", "4e", 0.1676, 0.1755, 0.4505], ["O", "4e", 0.2641, 0.7248, 0.4306], ["O", "4e", 0.387, 0.0526, 0.2746]]}}, "values": {"volume_Å3_per_atom": 12.86, "density_g_per_cm3": 5.17, "formation_energy_eV_per_atom": -3.016, "band_gap_eV": 3.18, "least_direct_gap_eV": 3.38, "magnetic_order": "none"}, "measured": ["Measured at an unlisted temperature: a = 5.552 Å, b = 5.810 Å, c = 9.728 Å and β = 124.61° (Day et al., Journal of Solid State Chemistry, 2011; COD 1563081). The relaxed volume is 0.4% smaller. In the measured cell, the relaxed fractional coordinates put every atom within 0.04 Å of its measured place."], "notes_on_the_results": {"notes": ["Relaxed Ca₃WO₆: space group P2_1/c, 20 atoms in the primitive cell, 12.86 Å³ per atom, 5.17 g/cm³", "Neighbours: Ca1 has 6 O (2 at 2.27, 2 at 2.31 and 2 at 2.33 Å) [CaO₆ octahedron, angles 85 to 95°]. Ca2 has 8 O at 2.31 to 2.99 Å [1 more O at 3.39 Å]. W has 6 O (2 at 1.93, 2 at 1.94 and 2 at 1.95 Å) [WO₆ octahedron]. O1 has 1 W at 1.93 Å and 4 Ca (2 at 2.27 to 2.33 and 2 at 2.70 to 2.75 Å). O2 has 1 W at 1.95 Å and 4 Ca (3 at 2.33 to 2.55 and 1 at 2.99 Å). O3 has 1 W at 1.94 Å and 3 Ca (2 at 2.31 and 1 at 2.38 Å). The shortest Ca–Ca distance is 3.22 Å and Ca–W 3.29 Å.", "Formation energy: −3.016 eV per atom, from fcc Ca (space group Fm-3m), bcc W (space group Im-3m) and O₂ molecules.", "Magnetism: no moments survive from a start with parallel spins.", "Band gap (rev-vdW-DF2): 3.18 eV, indirect, from the zone-boundary point k = (0.5, 0, 0) to Γ. The least direct gap is 3.38 eV, at Γ. Here k is in the reciprocal axes of the conventional cell."]}, "run_times": {"this_calculation": ["VASP, rev-vdW-DF2 single point, 2 runs (20 atoms): 2.5 min (24 k-points, spin-polarised, light settings) and 4.1 min (72 k-points) on 32 vCPUs.", "The learned potential PET-OMat, finite-difference Hessian to precondition DFT's relaxation (20 atoms): 9 s on 4 vCPUs (Intel Xeon).", "VASP, rev-vdW-DF2 relaxation (20 atoms, 24 k-points, 3 steps): 3.7 min on 32 vCPUs (Intel Xeon).", "VASP, rev-vdW-DF2 single point with band energies (20 atoms, 36 k-points, bands at 148 k-points): 4.2 min on 32 vCPUs (Intel Xeon).", "Together these used 7.8 vCPU-hours."]}}